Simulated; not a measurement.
{"fragment": "HfH(cyclo[CCHCHCHCH])Cl", "formula": "HfC5H5Cl", "face": "HfN(100)", "about": "Part of a network of reactions for the thermal atomic layer deposition of HfN on itself. The slab was cut from the crystal at rev-vdW-DF2's lattice (a = 4.529 Å), and is 6.9 Å thick, with its lowest 50% of atoms held and Hf and N outermost. In rev-vdW-DF2 it had the lowest surface energy of 6 endings with the film's own formula, of 6 low-index faces that aren't polar, each in its smallest cell. In rev-vdW-DF2's tests of this slab with Cl, CO and an adatom, a finer k-mesh than the energies' moved an energy of adsorption by up to 0.02 eV (1.1%), a wider cell (where the site was the same) by 0.01 eV (0.6%), and more held layers by 0.07 eV (3.0%), where the percentages are of those energies' mean size. Its low work function can bring the program's warning of density in the vacuum, but 7.5 Å more vacuum moved the energies of NH₃, NH₂ and Br by at most 0.001 eV (0.1% of their binding). Vibrations are taken on a rigid slab, so by the reduced mass the stretch of a bond to one of its N, other than H's, can be a quarter or more too low.", "method": "Plane-wave PAW DFT. rev-vdW-DF2 made the structures and vibrations, from starts that learned potentials proposed, and r²SCAN+rVV10, optB88-vdW and RPBE are single points on those structures. optB88-vdW is close kin to rev-vdW-DF2, so their agreement shows little, and RPBE has no dispersion, so it binds large fragments too weakly. A star marks what is adsorbed. Each fragment is alone in its cell on a clean face, where a film that grows is crowded and rough. Energies are electronic, with no zero-point energy unless they say so. The slab is Hf40N40, with its lowest 40 atoms held, in a cell of 1.03 nm² by 25 Å, with a dipole correction. Its k-mesh is 2×2 shifted for structures and 3×3 for energies, which are extrapolated from a Gaussian smearing of 0.2 eV. Each energy had a search for lower electronic states. rev-vdW-DF2's also tested for a magnet, and the other methods have spin only where it found one. Free molecules and solids were relaxed in rev-vdW-DF2 too, in cells and meshes of their own, and each method has one cutoff for them and the slab. Atoms count as bonded within 1.22 times the sum of their covalent radii plus 0.1 Å, and hollows of different stacking aren't told apart. Wavenumbers are with the slab held still, so by the reduced mass the stretch of a bond to one of its atoms is too low, by up to about half where that atom is much the lighter.", "search": "The learned potential PET-MAD relaxed 112 starts, which were made by docking it at random sites. It then tried 96 changes to the lowest. Another learned potential relaxed 144 more starts. DFT relaxed 2 of the proposed structures.", "known_errors": ["Against 9 binding energies of H, O and small molecules on Ru, Rh and Ir, derived from measurements, the mean absolute error was 0.33 eV (29% of the mean size) in rev-vdW-DF2, 0.49 (43%) in r²SCAN+rVV10, 0.33 (29%) in optB88-vdW and 0.29 (25%) in RPBE. In rev-vdW-DF2, all of them were too strong. RPBE's error is mostly that of NH₃ and two alkanes, which it binds too weakly or not at all. In rev-vdW-DF2, 7 differences between them of over 0.2 eV (0.61 on average) were 25% off, and 100% had the right sign. So rev-vdW-DF2 missed our pass mark (0.2 eV and 25%, with differences under 50% off and 85% right in sign). Trends between faces are barely tested. No measured case had a halogen, a precursor or a large ligand, or was on Mo or a compound.", "In all 26 whole reactions that were checked against tabulated enthalpies (of metal halides, carbonyls and RuO₄), all four methods put the way from the gaseous precursor to the film too far uphill, by a mean 1.6 to 1.9 eV a molecule (47% to 57% of the mean size). Their spread doesn't show this error, and how it's shared among the steps is unknown.", "A random 75 early fragments were searched again, about three times as hard and from another seed. In rev-vdW-DF2 that found a state over 0.1 eV lower (3% of a mean formation energy) in 6 of them, by at most 0.8 eV. The larger ones among them had had about 50 to 65 starts on PET-MAD, where later ones have 112."], "first_starts_that_became_something_else_on_PET-MAD": {"HfH2(cyclo[CCCHCHCH])Cl*": 2, "HfH([CH]1[C]2[CH]3[CH]1[CH]23)Cl*": 1}, "formation_energy_eV": {"reaction": "Hf(solid) + 5 CH4(g) + HCl(g) → HfH(cyclo[CCHCHCHCH])Cl* + 8 H2(g)", "rev-vdW-DF2": 1.0, "r²SCAN+rVV10": 1.07, "optB88-vdW": 0.7, "RPBE": 2.9, "range": "2.20 eV, 155% of their mean size (0.37 eV without RPBE)", "signs": "agree"}, "in_rev-vdW-DF2": {"bonded": "Hf to 4 Hf and 1 N; C to 1 Hf; Cl to 1 Hf; H to 1 Hf", "bonds_to_the_slab_Å": {"Hf1–N(s)": [2.18], "Hf1–Hf(s)": [3.18, 3.2, 3.21, 3.22], "C2–Hf(s)": [2.3], "Cl11–Hf(s)": [2.68], "H12–Hf(s)": [2.02]}, "own_bonds_Å": {"Hf1–C2": 2.33, "Hf1–C3": 2.39, "C2–C3": 1.46, "Hf1–C5": 2.52, "C3–C5": 1.43, "Hf1–C7": 2.55, "C5–C7": 1.42, "Hf1–C9": 2.43, "C2–C9": 1.44, "C7–C9": 1.42, "Hf1–Cl11": 2.47, "Hf1–H12": 1.93}, "bader_charge_e": -0.77, "bader_charges_e": {"Hf1": 1.72, "C2": -0.58, "C3": -0.23, "C5": -0.17, "C7": -0.16, "C9": -0.16, "Cl11": -0.72}, "work_function_eV": {"clean": 2.87, "with_it": 3.3}, "d_band_centre_of_the_bonded_atoms_when_clean_eV": 1.44, "largest_move_of_a_slab_atom_Å": 0.21, "wavenumbers_cm-1": "55 66 78 86 136 145 163 184 249 285 324 380 583 611 661 759 782 827 836 840 873 999 1009 1040 1093 1115 1141 1250 1318 1373 1398 1455 3093 3100 3112 3127", "poses_and_their_eV_above_it_on_the_structures_mesh": [["Hf to 4 Hf and 1 N; C to 1 Hf; Cl to 1 Hf; H to 1 Hf", 0.0], ["Hf to 4 Hf and 1 N; C to 1 Hf (×2); Cl to 1 Hf; H to 1 Hf", 0.28]], "structure_Å": "Hf1 0.00 0.00 2.18; C2 -0.81 -2.18 2.34; C3 0.52 -2.20 2.94; H4 1.37 -2.75 2.53; C5 0.52 -1.47 4.16; H6 1.37 -1.31 4.82; C7 -0.80 -1.01 4.39; H8 -1.13 -0.41 5.23; C9 -1.60 -1.45 3.30; H10 -2.66 -1.20 3.17; Cl11 1.17 2.14 2.62; H12 -1.72 0.83 1.93; Hf(s) -2.08 0.98 -0.05; Hf(s) -1.06 -2.16 0.06; Hf(s) 1.03 2.02 -0.05; Hf(s) 2.05 -1.09 -0.05; N(s) -0.02 -0.06 0.00"}, "run_times": ["a search for a fragment's poses with the learned potential PET-MAD (92 atoms): 1,113 s on 16 vCPUs (Intel Xeon).", "relaxations with a learned potential, and not DFT (92 atoms): 20 s on one shared H100.", "rev-vdW-DF2 relaxation of a slab, 3 runs (80 to 92 atoms): 41 to 380 s each on 16 vCPUs (AMD EPYC, Intel Xeon).", "rev-vdW-DF2 single point on a slab, with a search for lower electronic states, 3 runs (80 to 92 atoms): 50 to 690 s each on 16 vCPUs (AMD EPYC, Intel Xeon).", "r²SCAN+rVV10 single point on a slab, with a search for lower electronic states, 2 runs (80 to 92 atoms): 185 to 312 s each on 16 vCPUs (AMD EPYC, Intel Xeon).", "optB88-vdW single point on a slab, with a search for lower electronic states, 2 runs (80 to 92 atoms): 68 to 94 s each on 16 vCPUs (AMD EPYC, Intel Xeon).", "RPBE single point on a slab, with a search for lower electronic states, 2 runs (80 to 92 atoms): 60 to 199 s each on 16 vCPUs (AMD EPYC, Intel Xeon).", "rev-vdW-DF2 force constants of an adsorbate by finite differences in the DFT code, 2 runs (92 atoms): 905 to 2,194 s each on 16 vCPUs (AMD EPYC, Intel Xeon)."]}